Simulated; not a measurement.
{"series": "the Al 2p line of Al that is bonded to eight Ti and one O at an interface, from that of the Ti3AlC electrode there, by the stack", "what_changes": "the stack, and the atom's own place and strain", "about": "These values are gathered from the members' own records, and the series may have further members that aren't given here. A pair of members is compared in the methods that have both. The methods disagree on it if two put it in opposite orders, each by more than any stated margin, and it's otherwise too close to tell if one is within that margin. Signs are counted likewise. A percentage is null where the mean size is within the margin. Agreement between methods doesn't show that they're right.", "quantities": [{"quantity": "its shift, in eV", "methods_and_checks": ["XPS binding energies by ΔSCF in VASP 6.6.1, with plane waves to 420 eV and PAW potentials, in the meta-GGA r²SCAN, the meta-GGA LAK and the GGA PBEsol, each self-consistent. A binding energy is the total energy with one core electron taken from one atom, less the ground state's, with the atoms held. The valence electrons relax about the hole. The hole is spherical and has no spin, and the other core electrons are frozen, so there are no multiplets, spin–orbit splittings, satellites or widths. The structures were relaxed beforehand in our DFT code's r²SCAN. The runs have the one k-point (¼, ¼, 0), 0.2 eV of Gaussian smearing and no spin. The electron goes to the Fermi level, so the cell stays neutral. The hole's periodic images are removed by this study's own model of a Gaussian charge between grounded plates, with the oxide's calculated optical permittivity. The metal's electrons screen the hole, partly on its own atom, whose gain is counted in the bands within about 1 eV of the Fermi level. Holes are made only in the metal and within about 5.5 Å of it, since in so small a cell a further one and its images can pull the oxide's conduction band down to the Fermi level. Each binding energy is calculated as a difference from the same line in a gas, and put on an absolute scale by the measured Al 2p at 79.33 eV in Al(C₅H₇O₂)₃ (as given in Schaaf, Lawrence Berkeley Laboratory preprint LBL-4176, 1975, on an old scale that is probably about 0.2 eV low). A shift uses no measured value. Against measurements, this study's HSE06 values (r²SCAN's at metals) were off on average by 0.32 eV (28.4%) in 55 shifts of atoms at interfaces or defects (with the right sign in 50 of the 51 of 0.3 eV or more), 0.33 eV (12.1%) in 16 shifts between layers (with the right sign in 16 of the 16 of 0.3 eV or more) and 0.42 eV (42% of a typical shift of 1 eV) in 38 lines counted from another element's or from a metal's Fermi level. Our marks are 25% with nine right signs in ten for each of the first two groups, and 0.5 eV for the third. By those, the first misses. Without GeO₂'s values, whose miss led us to change Ge's PAW file, the first group was 0.29 eV (26.6%) off, and the first misses. 49 more measured values have no calculated one. A measured peak's assignment to a bonding is itself often inferred, and some were measured on another shell, as Ga's and Ge's 3d. As a test of the frozen core, HSE06's shifts between gas molecules were set against all-electron ΔSCF in PySCF: Al 2p was, on average over 2 shifts, 0.15 eV (12%) off. Each value is one atom's, in one small model, and atoms of one bonding differ by a few tenths of an eV in a glass. The core is frozen but for the hole."], "members": [{"member": "Al13 in a stack of amorphous HfO₂ between Ti₃AlC(001) electrodes, in the electrode's outer plane at interface 2", "r²SCAN": 0.39, "LAK": 0.37, "PBEsol": 0.37}, {"member": "Al13 in a stack of monoclinic HfO₂(001) between Ti₃AlC(001) electrodes, in the electrode's outer plane at interface 2", "r²SCAN": 0.47, "LAK": 0.44, "PBEsol": 0.45}], "agreement": {"margin": 0.1, "all methods": {"on_each_member's_sign": {"agree": 2, "disagree": 0}, "on_each_pair's_order": {"agree": 0, "disagree": 0, "too_close_to_tell": 1}}, "LAK against r²SCAN": {"on_each_member's_sign": {"agree": 2, "disagree": 0}, "on_each_pair's_order": {"agree": 0, "disagree": 0, "too_close_to_tell": 1}, "mean_difference": -0.025, "mean_absolute_difference_as_percent_of_the_mean_size": 5.8, "mean_absolute_difference_in_changes_between_members_as_percent_of_their_mean_size": null}, "PBEsol against r²SCAN": {"on_each_member's_sign": {"agree": 2, "disagree": 0}, "on_each_pair's_order": {"agree": 0, "disagree": 0, "too_close_to_tell": 1}, "mean_difference": -0.02, "mean_absolute_difference_as_percent_of_the_mean_size": 4.7, "mean_absolute_difference_in_changes_between_members_as_percent_of_their_mean_size": null}}}]}